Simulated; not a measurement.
{"formula": "MgCrPaO6", "space_group": "C2", "property": "relaxed structure and formation energy", "method": {"name": "r²SCAN", "program": "dft", "known_error": "On compounds of Pa to Cm in our tests, with or without rVV10, it missed over 50 measured formation enthalpies by 0.07 to 0.08 eV per atom and 147 volumes by 2.2% on average. Its competing phases and elements may have used any of our builds. Put on one zero, their energies agreed within 0.13 meV per atom in nine of ten, but about one magnetic run in fifty ended in another state."}, "notes": ["A learned potential took the relaxation's first steps, and DFT finished it. No distortion of lower symmetry was looked for, except any that an order of spins or orbitals brings, so the crystal may be unstable against one.", "The values with spin–orbit coupling rest on a further run, with no atom moved and the spins started along c. All the others leave it out. With Pa to Cm we haven't tested the coupling's effect on the formation energy against measurement, and it can differ much between functionals and between programs.", "The hull is built from a list of measured and predicted phases of these elements, in the same method. Most of those were relaxed by a learned potential and then loosely by DFT, which in a few left the potential's cell as it was.", "In our tests the cohesive energies of 22 transition metals missed by 0.4 eV per atom on average, and a compound carries its elements' errors in proportion.", "In our tests the cohesive energies of Th to Cm missed by up to 1 eV per atom.", "A label such as O1 counts that element's sites, in the structure's order.", "Through its 6 O, Mg shares edges with 3 Cr, and corners with 6 Pa. Through its 6 O, Cr shares edges with 3 Mg, and corners with 6 Pa. Through its 6 O, Pa shares corners with 6 Mg and 6 Cr.", "Our list of phases has no other structure of this formula, so none was compared.", "Few compounds of Pa have been made, so a missing competing phase is likelier than usual.", "Protactinium has no stable isotope, so this crystal is radioactive.", "r²SCAN can choose the wrong magnetic order, or give one to a crystal that really has none."], "caution": "Some of these results are doubtful; see the notes after them.", "structure": {"cell": {"a": 4.957, "b": 8.924, "c": 4.788, "beta": 92.47}, "sites": [["Mg", "2a", 0, 0, 0], ["Cr", "2a", 0, 0.6593, 0], ["Pa", "2b", 0, 0.3417, 0.5], ["O", "4c", 0.1683, 0.5227, 0.2308], ["O", "4c", 0.1678, 0.8341, 0.2382], ["O", "4c", 0.2167, 0.1783, 0.2012]], "relaxed_in": "r²SCAN", "before_relaxation": {"source": "a calculated one from the Alexandria database", "space_group": "P312", "cell": {"a": 5.109, "c": 4.756}, "sites": [["Mg", "1a", 0, 0, 0], ["Cr", "1c", "1/3", "2/3", 0], ["Pa", "1f", "2/3", "1/3", 0.5], ["O", "6l", 0.0242, 0.3564, 0.2287]]}}, "values": {"formation_energy_eV_per_atom": -2.813, "energy_above_hull_meV_per_atom": 150, "cohesive_energy_eV_per_atom": 5.99, "band_gap_eV": 0.35, "gap_is_direct": false, "least_direct_gap_eV": 0.6, "density_g_per_cm3": 6.33, "volume_Å3_per_atom": 11.75, "magnetic_order": "ferromagnetic", "kind_of_order_is_decided_in_this_method": true, "net_moment_μB_per_formula_unit": 1.0, "formation_energy_with_spin_orbit_eV_per_atom": -2.825, "band_gap_with_spin_orbit_eV": 0.34, "dimensions_of_bonding": 3, "is_polar": true, "nearest_neighbours_Å": {"Cr–O": 1.75, "Mg–O": 2.03, "Pa–O": 2.03}, "neighbours": {"Mg": "6 O (4 at 2.03 and 2 at 2.13 Å) [MgO₆ octahedron, angles 77 to 96°]", "Cr": "6 O (2 at 1.75, 2 at 1.82 and 2 at 2.08 Å) [CrO₆ octahedron, uneven bonds, angles 83 to 96°]", "Pa": "6 O (2 at 2.03, 2 at 2.25 and 2 at 2.34 Å) [PaO₆ octahedron, uneven bonds, angles 85 to 103°]", "O1": "1 Cr at 1.82 Å, 1 Mg at 2.03 Å and 1 Pa at 2.25 Å", "O2": "1 Mg at 2.03 Å, 1 Pa at 2.03 Å and 1 Cr at 2.08 Å", "O3": "1 Cr at 1.75 Å, 1 Mg at 2.13 Å and 1 Pa at 2.34 Å"}, "shortest_distances_of_other_pairs_Å": {"Mg–Cr": 2.86, "Mg–Pa": 3.65, "Cr–Pa": 3.71}, "lowest_mixture_of_other_formulas": [{"formula": "MgCrO4", "space_group": "Cmcm", "share_of_atoms": 0.444, "formation_energy_eV_per_atom": -2.278, "structure_is_from": "the Materials Project"}, {"formula": "Pa2O5", "space_group": "R-3m", "share_of_atoms": 0.259, "formation_energy_eV_per_atom": -3.848, "structure_is_from": "our own calculations"}, {"formula": "MgPa2O6", "space_group": "C2/c", "share_of_atoms": 0.167, "formation_energy_eV_per_atom": -3.667, "structure_is_from": "our own calculations"}, {"formula": "MgCr2O4", "space_group": "Fd-3m", "share_of_atoms": 0.13, "formation_energy_eV_per_atom": -2.637, "structure_is_from": "the Materials Project"}], "energy_above_that_mixture_meV_per_atom": 150}, "notes_on_the_results": {"notes": ["The crystal's relaxation began in space group P312 with 9 atoms in the primitive cell, and didn't keep that symmetry.", "The formation energy is relative to hcp Mg, antiferromagnetic bcc Cr, tetragonal Pa and O₂ molecules.", "The starting structure's symmetry leaves electrons in a partly filled degenerate level, so strains that split it were tried too, and led to this state.", "The band gap is indirect, from a point near k = (0.12, 1, 0.4) to Γ. Both edges of the gap belong to the majority spin. The least direct gap within one spin lies at a point near k = (0.1, 1, 0.33). Here k is in the reciprocal axes of the conventional cell.", "Spin–orbit coupling changes the gap by at most a third, and on average narrows the direct gaps by under a third of the least one, so the bands are taken not to be inverted by it.", "Without a U, the gap in r²SCAN of a compound with moments on an open d shell can be several times too narrow."]}, "run_times": {"relaxation_and_ground_state": ["The learned potential PET-OMat, first guess at the structure, which DFT may not use (9 atoms): 12 s on 4 vCPUs (AMD EPYC).", "r²SCAN single point, 17 runs: from 10 s (9 atoms, 6×6×6 k-mesh, light settings) to 70 s (18 atoms, 60 k-points, spin-polarised, light settings) on 4 vCPUs (Intel Xeon), summing to 8.4 min.", "r²SCAN single point, 13 runs (spin-polarised): from 12 s (18 atoms, 96 k-points, light settings) to 84 s (36 atoms, 96 k-points, light settings) on 16 vCPUs (Intel Xeon), summing to 7.3 min.", "r²SCAN relaxation, 4 runs (spin-polarised): from 19 s (9 atoms, 8×8×8 k-mesh, 6 steps) to 3.2 min (36 atoms, 48 k-points, 12 steps) on 16 vCPUs (Intel Xeon), summing to 5.2 min.", "r²SCAN single point (18 atoms, 108 k-points, spin-polarised, light settings): 23 s on 4 vCPUs (Intel Xeon).", "r²SCAN single point with band energies, 3 runs (9 atoms, 360 k-points, spin-polarised): from 17 s (bands at 15 k-points) to 30 s (bands at 295 k-points) on 16 vCPUs (Intel Xeon), summing to 75 s.", "r²SCAN single point with band energies (9 atoms, 120 k-points, bands at 17 k-points, spin-polarised): 20 s on 4 vCPUs (Intel Xeon).", "r²SCAN+SOC single point with band energies, 2 runs (9 atoms, 120 k-points): 18 s (bands at 17 k-points) and 38 s (with a search for the band edges over many further k-points) on 16 vCPUs (Intel Xeon).", "Together these used 4.5 vCPU-hours."]}}